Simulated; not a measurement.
{"formula": "Sc2MoO6", "space_group": "P4_2/mnm", "property": "Seebeck coefficient against doping and temperature", "of": {"carriers": "electrons"}, "method": {"name": "Boltzmann equation at a constant relaxation time, on HSE06's bands with spin–orbit coupling, as our own script fitted them to its levels and r²SCAN's", "program": "The DFT code and BoltzTraP2 26.3.1", "known_error": "In our only tests with gaps over 1 eV in r²SCAN, on three oxides and TiCoSb, whose gaps reach 2.2 eV, it fell short of all 14 measured coefficients, typically by a third. Our checks add no k-points between the lines that a note describes, so a value can occasionally be off by several times what they show, above all where many bands cross near an edge, as in a supercell."}, "notes": ["Each mass is that of one parabolic band with as many electrons and the same conductivity or Seebeck coefficient.", "The values without an axis are for grains of all orientations side by side.", "While one sign of carrier conducts, the coefficient depends on how the relaxation time changes with energy, and not on its length. The second set of values has scattering in proportion to the density of states, which in doped crystals missed measurements by more, nearly always falling short, and sometimes had the wrong sign.", "Doping only moves the Fermi level in the static crystal's bands, which is crude at 10²¹ per cm³. Phonon drag and polarons are left out, and whether the crystal can be so doped or so heated isn't calculated.", "The remaining notes are on the crystal's structure and ground state.", "The gap in r²SCAN is typically 20 to 30% too narrow, by our tests."], "caution": "Some of these results are doubtful; see the notes after them.", "structure": {"cell": {"a": 4.752, "c": 9.309}, "sites": [["Sc", "4e", 0, 0, 0.3333], ["Mo", "2a", 0, 0, 0], ["O", "4f", 0.2875, 0.2875, 0], ["O", "8j", 0.3101, 0.3101, 0.3472]], "relaxed_in": "r²SCAN", "starting_structure": "a calculated one from the Alexandria database"}, "values": {"net_doping_per_cm3": [1e+18, 1e+19, 1e+20, 1e+21], "seebeck_coefficient_microvolt_per_K": {"300 K": [-652, -454, -259, -89], "600 K": [-738, -540, -342, -157], "900 K": [-796, -598, -400, -210]}, "seebeck_coefficient_with_scattering_by_density_of_states_microvolt_per_K": {"300 K": [-610, -412, -220, -48], "600 K": [-684, -486, -288, -96], "900 K": [-736, -538, -340, -145]}, "seebeck_coefficient_by_axis_microvolt_per_K": {"a": {"300 K": [-665, -467, -272, -101], "600 K": [-759, -561, -364, -179], "900 K": [-820, -622, -424, -234]}, "c": {"300 K": [-644, -446, -251, -81], "600 K": [-723, -524, -327, -139], "900 K": [-776, -577, -380, -187]}}, "conductivity_over_relaxation_time_1e18_per_ohm_m_s": {"300 K": [0.011, 0.11, 1.1, 11], "600 K": [0.009, 0.09, 0.89, 7.7], "900 K": [0.0062, 0.062, 0.61, 5.4]}, "conductivity_over_relaxation_time_by_axis_1e18_per_ohm_m_s": {"a": {"300 K": [0.0061, 0.061, 0.62, 6.7], "600 K": [0.0056, 0.056, 0.56, 5.2], "900 K": [0.0043, 0.043, 0.43, 4.0]}, "c": {"300 K": [0.021, 0.21, 2.1, 18], "600 K": [0.016, 0.16, 1.5, 13], "900 K": [0.0099, 0.099, 0.97, 8.3]}}, "fermi_level_above_the_conduction_band_bottom_eV": {"300 K": [-0.13, -0.07, -0.01, 0.1], "600 K": [-0.32, -0.2, -0.08, 0.06], "900 K": [-0.55, -0.37, -0.19, 0.0]}, "conductivity_mass_in_electron_masses": {"300 K": [2.5, 2.5, 2.5, 2.7], "600 K": [3.1, 3.1, 3.2, 3.6], "900 K": [4.6, 4.6, 4.6, 5.2]}, "seebeck_mass_in_electron_masses": {"300 K": [3.4, 3.4, 3.4, 3.2], "600 K": [3.3, 3.3, 3.3, 3.3], "900 K": [3.5, 3.5, 3.5, 3.5]}, "highest_power_factor_over_relaxation_time_1e10_W_per_m_K2_s": {"300 K": 9.9, "600 K": 19, "900 K": 24}, "doping_at_that_power_factor_per_cm3": {"300 K": 4e+20, "600 K": 8e+20, "900 K": 1e+21}, "seebeck_coefficient_at_that_power_factor_microvolt_per_K": {"300 K": -144, "600 K": -171, "900 K": -210}, "gap_of_these_bands_eV": 3.06}, "ground_state": {"method": "r²SCAN", "program": "dft", "energy_above_hull_meV_per_atom": 50, "magnetic_order": "none"}, "notes_on_the_results": {"notes": ["The bands are r²SCAN's, corrected by a fit to HSE06's own levels at 36 k-points. Near the edges the fit misses a point that is left out of it by about 2 meV, on average.", "The bands have a gap of 3.06 eV, against a gap of 2.11 eV in r²SCAN with spin–orbit coupling.", "Within 0.3 eV of their bottom, the conduction bands have minima at Γ (one valley), at Γ (one valley, 0.13 eV higher), at M (one valley, 0.21 eV higher) and at R (2 valleys, 0.26 eV higher). Valleys with a barrier of under 15 meV between them count as one. Where two bands cross, the interpolation can make the crossing look like a valley.", "The sums count the calculated bands' states within 1.2 eV of the band edges, with BoltzTraP2's limit on the Fermi function's argument (fd._FD_XMAX) set to 60. For the second set, our script finds the mean squared velocity at each energy in bins of 0.005 meV, on up to eight randomly shifted k-meshes.", "BoltzTraP2 interpolated the bands from 214 k-points that symmetry leaves distinct, and misses further points near the edges by about 1 meV. The crystal's lattice planes lie up to 9.3 Å apart, so each k-point near a band edge was put on a line of 12 across the zone, at right angles to those planes. As a check, the sums were repeated with lines of half as many, and with a Fourier series that is smoother from one line to the next, each time with other random shifts. That changes the given tables of Seebeck coefficients and conductivities by 1% or less, with a coefficient's size taken as at least 86 μV/K and at most 500.", "The highest power factor is sought among the dopings of 10¹⁷ to 10²¹ per cm³ that give the coefficient the carriers' own sign, and leave the Fermi level within 0.5 eV of the gap. At 900 K it is still rising at one of those limits."]}, "run_times": {"this_property": ["r²SCAN+SOC single point with band energies, 4 runs (18 atoms, 75 k-points): from 10 s (bands at 6 k-points) to 23 s (bands at 51 k-points) on 16 vCPUs (AMD EPYC), summing to 62 s.", "Gaussian-process model of a hybrid's correction to the bands, 3 runs: 1 to 2 s each on 4 vCPUs (AMD EPYC), summing to 5 s.", "HSE06+SOC single point with band energies, 2 runs (18 atoms, 18 k-points, light settings): 67 s (bands at 12 k-points) and 1.9 min (bands at 18 k-points) on 16 vCPUs (AMD EPYC).", "r²SCAN+SOC single point with band energies, 2 runs (18 atoms, 75 k-points): 34 s (bands at 77 k-points) and 49 s (bands at 78 k-points) on 16 vCPUs (Intel Xeon).", "BoltzTraP2, band interpolation and Boltzmann transport, 3 runs (18 atoms, 13 bands): from 16 s (130 irreducible k-points) to 22 s (214 irreducible k-points) on 4 vCPUs (AMD EPYC), summing to 57 s.", "BoltzTraP2, band interpolation and search for valleys (18 atoms, 13 bands, 65 irreducible k-points): 4 s on 4 vCPUs (AMD EPYC).", "Together these used 91 vCPU-minutes."]}}